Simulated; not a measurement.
{"formula": "Sr2Pd4Ga3Al", "space_group": "P-4m2", "property": "optical response and colour of a metal", "method": {"name": "r²SCAN", "program": "dft", "known_error": "In our tests on 21 metals, its reflectance near 633 nm missed the measured one by 4 percentage points in the median, but by 19 to 28 in copper, TiN and AuAl₂, and in an earlier test by 38 in VN."}, "notes": ["The spectrum is that of independent particles, without local fields or spin–orbit coupling. The free electrons' damping isn't calculated, but taken as 0.1 eV. The transitions between bands are smeared by 0.1 eV, and their lifetimes, which would smooth peaks and dips, are left out.", "A reflectance is a flat surface's at normal incidence, and the colour is that of its mirror reflection in daylight. They and ε are means over polarisations. The film is free-standing and has that mean ε, and the sunlight is AM1.5G. The sphere is far smaller than the wavelength, and a value for a range is a mean over photon energy.", "The lowest plasmon is taken as the first energy at which ε₁ rises through zero with an ε₂ under 2, or under 5 if that zero is sharp. The strongest peak of energy loss can lie far higher. Over 8 eV ε₁ often grazes zero, so the plasmon can be many eV wide, and another zero could have counted. Its energy hasn't been tested against measurement."], "values": {"unscreened_plasma_energy_of_free_electrons_eV": 4.94, "least_unscreened_plasma_energy_over_polarisations_eV": 3.79, "polarisation_of_plasmon_and_onset": "across c", "lowest_plasmon_eV": 11.7, "interband_onset_eV": null, "reflectance_percent": {"450 nm": 57, "550 nm": 70, "633 nm": 72, "650 nm": 73}, "permittivity_at_633_nm": {"ε1": -12, "ε2": 11}, "interband_ε2": {"0.5 eV": 102, "0.75 eV": 63, "1 eV": 33, "1.25 eV": 23, "1.5 eV": 18, "2 eV": 10, "3 eV": 4.9, "5 eV": 4.4}, "plasmonic_quality_−ε1/ε2_at_633_nm": 1.2, "colour_CIELAB": {"L*": 87, "a*": -3, "b*": 11, "C*": 11}, "sunlight_absorbed_by_an_opaque_piece_percent": 28, "daylight_through_a_10_nm_film_percent": 40, "width_of_hyperbolic_range_eV": 0.0, "absorption_of_a_small_sphere_in_water_um2_per_um3": {"400 to 700 nm": 35, "700 to 1350 nm": 3.9}, "mean_interband_ε2_from_800_to_2500_nm": 43}, "structure": {"cell": {"a": 4.435, "c": 10.139}, "sites": [["Sr", "2g", 0, 0.5, 0.2435], ["Pd", "1a", 0, 0, 0], ["Pd", "1b", 0.5, 0.5, 0], ["Pd", "2g", 0, 0.5, 0.6276], ["Ga", "1c", 0.5, 0.5, 0.5], ["Ga", "2g", 0, 0.5, 0.8796], ["Al", "1d", 0, 0, 0.5]], "relaxed_in": "r²SCAN", "starting_structure": "a calculated one from the Alexandria database"}, "ground_state": {"method": "r²SCAN", "program": "dft", "energy_above_hull_meV_per_atom": 30, "magnetic_order": "none"}, "notes_on_the_results": {"notes": ["The free electrons' plasma energy is 4.94 eV (5.4 across c and 3.8 along c). The plasmon is given for light polarised across c, where the crystal conducts best. That polarisation's ε₁ first rises through zero at 4.71 eV, but with an ε₂ of 3.6 that is too damped to count as a plasmon. With such a loss a zero counts only if its width is under a fifth of its energy, and this one's width is 2.89 eV. The lowest zero that is sharp, or has little loss, is the plasmon at 11.70 eV.", "For light polarised across c, the ε₂ of the transitions between bands is already over 1 at 0.3 eV, the lowest energy that is looked at, so no onset is given. A clear window, in which it stays under 1 just above the plasmon, is looked for only where the plasmon lies under 5 eV.", "At 633 nm, depending on the polarisation, it reflects 70% across c and 76% along c, a contrast of 5 points by the unrounded values.", "Between 0.5 and 5 eV, a small sphere of it in water absorbs with its most prominent peak at 2.84 eV, where its cross-section for each volume is 70 μm² per μm³ and ε is −3.5 + 2.9i for the polarisation that absorbs most. The sphere's plasmon needs ε₁ near −3.5 and a small ε₂.", "From 5.27 eV to 7.08 eV, ε₁ is negative for one polarisation and positive for another, and that is the widest of several such stretches. But to count as hyperbolic it has to be larger in size than ε₂ in both, and no such range is 0.05 eV wide. Within that stretch it comes nearest at 6.10 eV, where ε is 0.67 + 3.6i across c and −0.68 + 3.7i along c."]}, "run_times": {"this_property": ["r²SCAN single point with independent-particle optics (10 atoms, 294 k-points, 147-point k-mesh for the optics, 159 bands, k·p interpolation between the k-points): 59 s on 4 vCPUs (AMD EPYC)."]}}